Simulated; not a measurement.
{"formula": "B6As", "space_group": "R-3m", "property": "point defect", "of": {"defect": "P on As's site"}, "method": {"name": "HSE06 supercell at one k-point, with the atoms held where r²SCAN left them after a search in PBEsol, and corrected for its size", "program": "VASP 6.6.1, with our DFT code for the band gap and the permittivities, and pydefect 0.10.1 for the correction", "known_error": "This sort of defect wasn't checked systematically, but donors' levels deeper than 0.1 eV were 0.3 eV from measured ones on average, and anion vacancies' 0.5 eV."}, "notes": ["Charges from +2 to −2 were calculated, in a supercell of 112 atoms whose images lie 10.6 Å apart. There, at one mean-value k-point, away from Γ, VASP relaxed 13 defect structures with PBEsol, and then, with r²SCAN, the best at each charge that the defect held. A relaxation stops, often at its first step in the second functional, once it is predicted to gain under 4 meV more in the first or 8 meV in the second, and that gain is counted. One that runs out of steps may have up to 50 meV left. The size correction (after Kumagai and Oba) uses a static permittivity of 7.5 to 8.2 by axis.", "VASP then ran HSE06 on one of the defect's structures and on the perfect cell, with the atoms held. Those are the states that were stable in r²SCAN or might become so, and the hybrid hasn't tested any other charge. The valence-band top is the perfect cell's highest level, moved by r²SCAN's step from its k-point to the true top, and the gap of 3.4 eV is HSE06's by our DFT code.", "An electron that might trap itself beside it wasn't sought. Only the nearest neighbours are listed, so longer bonds may be left out.", "The remaining notes are on the crystal's structure and ground state.", "The gap in r²SCAN is typically 20 to 30% too narrow, by our tests."], "caution": "Some of these results are doubtful; see the notes after them.", "structure": {"cell": {"a": 6.132, "c": 11.896}, "sites": [["B", "18h", 0.1033, 0.8967, 0.3816], ["B", "18h", 0.1503, 0.8497, 0.5279], ["As", "6c", 0, 0, 0.1004]], "relaxed_in": "r²SCAN", "starting_structure": "a calculated one from the Materials Project"}, "values": {"host_band_gap_eV": 3.4, "stable_charges": [0], "transition_levels": []}, "ground_state": {"method": "r²SCAN", "program": "our DFT code", "energy_above_hull_meV_per_atom": 0, "magnetic_order": "none"}, "notes_on_the_results": {"notes": ["The defect is neutral at every Fermi level, with no level found in the gap. No positive state was found to be stable in the gap. No negative state was found to be stable in the gap.", "Counting from the valence-band top, the study from r²SCAN's energies, in the same gap, has no level in the gap.", "At a charge of 0, it has 3 B at 1.94 Å and 1 As at 2.33 Å, where As had 3 B at 2.00 Å and 1 As at 2.39 Å.", "HSE06 often makes so wide a gap too narrow, by a few tenths of an eV or, in the widest, by over 2 eV, so levels may lie further from one edge or both than is given, and one just inside the true gap may be missed."]}, "run_times": {"this_property": ["Our DFT code, r²SCAN single point (14 atoms, 80 k-points): 4 s on 4 vCPUs (AMD EPYC 9R14).", "Our DFT code, HSE06 single point with band energies (14 atoms, 80 k-points, bands at 5 k-points): 41 s on 16 vCPUs (AMD EPYC).", "Our DFT code, r²SCAN single point with band energies (14 atoms, 175 k-points, bands at 4 k-points): 8 s on 4 vCPUs (AMD EPYC).", "Our DFT code, r²SCAN DFPT Γ-point phonons, permittivity and Born charges with their ground state (14 atoms, 5×5×5 k-mesh, further k-points of its own for the field's response): 18 s on 16 vCPUs (AMD EPYC).", "pydefect, finite-size charge corrections, 12 runs: 2 to 3 s each on 4 vCPUs (AMD EPYC), summing to 26 s.", "Its runs, timed or not, include those on the perfect crystal, and the semilocal search for the defect's structures."]}}